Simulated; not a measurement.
{"formula": "K3Rh2O6", "space_group": "R-3", "property": "band gap", "method": {"name": "HSE06, without phonons or spin–orbit coupling", "program": "dft", "known_error": "In our one test on a magnet of a 4d or 5d metal HSE06's gap was about 2 eV wider than the measured one, and in 44 magnetic insulators of 3d metals it missed by 0.7 eV on average."}, "notes": ["HSE06's band edges were sought on its k-mesh, at points where the ground state's bands lie at or near their edges, and where its own levels pointed to a narrower gap. So a place that symmetry doesn't fix is usually taken from those bands, and is only rough.", "An atomic sphere holds only a third to three quarters of a 4d or 5d ion's spin.", "Coordinates of k are in the reciprocal axes of the conventional cell.", "The remaining notes are on the crystal's structure and ground state.", "Without a U, r²SCAN can turn an insulating oxide or halide with moments into a metal.", "r²SCAN can give a metal moments that are too large, or that the real one lacks, and can choose the wrong order."], "caution": "Some of these results are doubtful; see the notes after them.", "values": {"band_gap_eV": 0.87, "gap_type": "direct", "valence_top_at": "near k = (0.69, 0.25, 0.01)", "conduction_bottom_at": "near k = (0.69, 0.25, 0.01)", "least_direct_gap_eV": 0.87, "sizes_of_the_largest_moments_within_atomic_spheres_μB": {"Rh": 0.84, "O": 0.2}}, "structure": {"cell": {"a": 10.804, "c": 10.453}, "sites": [["K", "18f", 0.0263, 0.398, 0.3397], ["Rh", "3a", 0, 0, 0], ["Rh", "3b", 0, 0, 0.5], ["Rh", "6c", 0, 0, 0.2495], ["O", "18f", 0.0215, 0.148, 0.3757], ["O", "18f", 0.0305, 0.1512, 0.8754]], "relaxed_in": "r²SCAN", "starting_structure": "a guess, made by putting other elements into another crystal's structure, and relaxing or resizing it with learned potentials"}, "ground_state": {"method": "r²SCAN", "program": "dft", "energy_above_hull_meV_per_atom": 0, "band_gap_eV": 0.0, "magnetic_order": "ferromagnetic", "kind_of_order_is_decided_in_this_method": false}, "notes_on_the_results": {"notes": ["Both edges belong to the minority spin.", "HSE06's state is the lower of two that were found with the d or f orbitals filled differently, by 2 meV per atom.", "HSE06 can hold up moments and open a false gap in a compound of a 4d or 5d metal that is really a metal, as many ruthenates and molybdates are.", "The structure was relaxed as a metal's, since r²SCAN leaves it no gap.", "The remaining notes are on the crystal's structure and ground state.", "The magnetic order is undecided, since an order that lay near or below parallel spins in rougher runs has no final run on this structure.", "A distortion to a lower symmetry shifts atoms by up to 0.03 Å, which is averaged out in the structure that is given.", "The ground state leaves out spin–orbit coupling, which is strong on Rh, and can change or remove the moments, and with them the order and any gap."]}, "run_times": {"this_property": ["HSE06 single point with band energies (22 atoms, 54 k-points, bands at 9 k-points, spin-polarised): 4.7 min on 16 vCPUs (AMD EPYC).", "HSE06 single point with band energies, 4 runs (22 atoms, 54 k-points, spin-polarised): from 2.5 min (bands at 15 k-points) to 9.0 min (bands at 9 k-points) on 32 vCPUs, summing to 18 min.", "PBEsol+U single point, 7 runs (22 atoms, 2×2×2 k-mesh, spin-polarised): 7 to 18 s each on 4 vCPUs, summing to 81 s.", "PBEsol+U search for the lowest filling of the orbitals (22 atoms, 2×2×2 k-mesh, spin-polarised, light settings): 3.6 min on 4 vCPUs (AMD EPYC).", "Together these used 11 vCPU-hours."]}}